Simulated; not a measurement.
{"formula": "LiTlSn2Br6", "space_group": "R3", "property": "Mössbauer parameters", "of": {"nucleus": "119Sn"}, "method": {"name": "r²SCAN+rVV10", "program": "dft", "known_error": "In our tests its isomer shifts missed 27 measured ones by 0.12 mm/s on average, and its splittings were typically a quarter off, and too large for tin(II)."}, "notes": ["The parameters are for atoms at rest. Velocities are for the γ ray of 23.87 keV. The splitting has the sign of eQVzz, for the excited level's tabulated quadrupole moment Q of −132 mb (Stone, IAEA, INDC(NDS)-0833, 2021). A site's number counts its element's sites in the structure's order.", "The isomer shift is against CaSnO₃ or SnO₂, from the density at the nucleus by a straight line that is fitted to the measured shifts of 27 sites. How well it ranks similar crystals hasn't been tested.", "Spin–orbit coupling is left out, which can move the gradients at and beside Tl and Sn. In our tests it moved some heavy elements' by next to nothing, and Bi's in Bi₂Se₃ by over half.", "The remaining notes are on the crystal's structure and ground state.", "Without spin–orbit coupling, the gap in r²SCAN+rVV10 of a halide of Tl or Pb is typically about 10% too narrow.", "With spin–orbit coupling a gap in r²SCAN+rVV10 is usually too narrow, so it needn't be nearer the real one than the gap without."], "values": {"sites": {"Sn1": {"isomer_shift_mm_per_s": 4.01, "quadrupole_splitting_mm_per_s": 0.19, "Vzz_1e21_V_per_m2": -2.34, "asymmetry": 0, "Vzz_axis": "along c"}, "Sn2": {"isomer_shift_mm_per_s": 4.0, "quadrupole_splitting_mm_per_s": 0.21, "Vzz_1e21_V_per_m2": -2.58, "asymmetry": 0, "Vzz_axis": "along c"}}, "mean_isomer_shift_mm_per_s": 4.01}, "structure": {"cell": {"a": 7.321, "c": 21.119}, "sites": [["Li", "3a", 0, 0, 0], ["Tl", "3a", 0, 0, 0.4858], ["Sn", "3a", 0, 0, 0.189], ["Sn", "3a", 0, 0, 0.6717], ["Br", "9b", 0.0253, 0.3228, 0.9229], ["Br", "9b", 0.0533, 0.71, 0.7437]], "relaxed_in": "r²SCAN+rVV10", "starting_structure": "a calculated one from the Alexandria database"}, "ground_state": {"method": "r²SCAN+rVV10", "program": "dft", "energy_above_hull_meV_per_atom": 72, "magnetic_order": "none"}, "notes_on_the_results": {"notes": ["By Löwdin's projections, Sn1's valence shell holds 1.92 s and 1.48 p electrons, of which the p orbital along the axis of Vzz holds 0.53 electrons, and the two across it 0.48 each on average; Sn2's valence shell holds 1.90 s and 1.50 p electrons, of which the p orbital along the axis of Vzz holds 0.52 electrons, and the two across it 0.49 each on average. These counts move charge from anions to cations, so they compare only between sites with like neighbours, and to about 0.03 electron. In our tests an imbalance of under 0.2 electron followed the gradient poorly. In a few test crystals an s electron was worth about +3.6 mm/s of shift, and a p electron −0.4."]}, "run_times": {"this_property": ["r²SCAN+rVV10 single point with electric field gradients (10 atoms, 5×5×5 k-mesh): 48 s on 4 vCPUs (Intel Xeon).", "r²SCAN+rVV10 single point (10 atoms, 5×5×5 k-mesh): 52 s on 4 vCPUs (Intel Xeon).", "Together these used 6.7 vCPU-minutes."]}}